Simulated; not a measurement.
{"formula": "La3Pd2In9", "space_group": "Immm", "property": "Bader charges", "method": {"name": "r²SCAN, with Bader's analysis of the density", "program": "our DFT code", "known_error": "In our tests on over 100 crystals, our DFT code's and VASP's mean charges of an element differed by 0.01 e in the median, and by about 0.3 e at most, in perchlorates, where our DFT code's match a calculation with all the electrons."}, "notes": ["Sites are numbered by element in the order of the structure's list, and are given only where an element's atoms differ by 0.05 e or more.", "A Bader charge is not an oxidation state: in a salt it's usually smaller, and in an alloy it also counts how the atoms share the space.", "Our own script averages the atoms' charges, and gives any maximum of the density on a bond between two like atoms of a non-metal or metalloid to those atoms.", "Electrons between the atoms, as in an electride, count as an atom's unless the density has a maximum there."], "structure": {"cell": {"a": 4.703, "b": 10.914, "c": 13.554}, "sites": [["La", "2a", 0, 0, 0], ["La", "4i", 0, 0, 0.3175], ["Pd", "4h", 0, 0.2077, 0.5], ["In", "2d", 0.5, 0, 0.5], ["In", "8l", 0, 0.2806, 0.128], ["In", "8l", 0, 0.3691, 0.3414]], "relaxed_in": "r²SCAN", "starting_structure": "a calculated one from the Alexandria database"}, "values": {"mean_charges_e": {"La": 1.4, "Pd": -0.85, "In": -0.28}, "charges_of_unlike_sites_e": {"La1": 1.35, "La2": 1.43, "In1": -0.26, "In2": -0.18, "In3": -0.38}, "mean_basin_volumes_Å3": {"La": 24.7, "Pd": 23.0, "In": 25.3}}, "ground_state": {"method": "r²SCAN", "program": "our DFT code", "energy_above_hull_meV_per_atom": 31, "magnetic_order": "none"}, "run_times": {"this_property": ["Our DFT code, r²SCAN single point with Bader charges (14 atoms, 288 k-points): 13 s on 16 vCPUs (AMD EPYC)."]}}